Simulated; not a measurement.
{"formula": "Ho5Ge3C", "space_group": "P6_3/mcm", "property": "optical response and colour of a metal", "method": {"name": "r²SCAN", "program": "our DFT code", "known_error": "In our tests on 21 metals, its reflectance near 633 nm missed the measured one by 4 percentage points in the median, but by 19 to 28 in copper, TiN and AuAl₂, and in an earlier test by 38 in VN."}, "notes": ["The spectrum is that of independent particles, without local fields or spin–orbit coupling. The free electrons' damping isn't calculated, but taken as 0.1 eV. The transitions between bands are smeared by 0.1 eV, and their lifetimes, which would smooth peaks and dips, are left out.", "A reflectance is a flat surface's at normal incidence, and the colour is that of its mirror reflection in daylight. They and ε are means over polarisations. The film is free-standing and has that mean ε, and the sunlight is AM1.5G. The sphere is far smaller than the wavelength, and a value for a range is a mean over photon energy. The dip is the lowest clear local minimum from 390 to 750 nm, and its place is only rough.", "The 4f electrons of Ho are held in the core, so every transition from or to them is missing.", "The lowest plasmon is taken as the first energy at which ε₁ rises through zero with an ε₂ under 2, or under 5 if that zero is sharp. The strongest peak of energy loss can lie far higher. Over 8 eV ε₁ often grazes zero, so the plasmon can be many eV wide, and another zero could have counted. Its energy hasn't been tested against measurement.", "The remaining notes are on the crystal's structure and ground state.", "Ho is calculated as trivalent, with its 4f electrons held in the core, so their moment and levels are left out. Its PAW file is pslibrary's, regenerated with an added f projector that was set by agreement with VASP."], "values": {"unscreened_plasma_energy_of_free_electrons_eV": 1.97, "least_unscreened_plasma_energy_over_polarisations_eV": 1.16, "polarisation_of_plasmon_and_onset": "along c", "lowest_plasmon_eV": 15.56, "interband_onset_eV": null, "reflectance_percent": {"450 nm": 43, "550 nm": 43, "633 nm": 40, "650 nm": 40}, "permittivity_at_633_nm": {"ε1": 6.8, "ε2": 13}, "dip_in_reflectance": {"wavelength_nm": 650, "reflectance_percent": 40}, "interband_ε2": {"0.5 eV": 24, "0.75 eV": 16, "1 eV": 24, "1.25 eV": 28, "1.5 eV": 17, "2 eV": 13, "3 eV": 11, "5 eV": 9.1}, "colour_CIELAB": {"L*": 72, "a*": -5, "b*": -1, "C*": 5}, "sunlight_absorbed_by_an_opaque_piece_percent": 53, "daylight_through_a_10_nm_film_percent": 30, "width_of_hyperbolic_range_eV": 0.0, "absorption_of_a_small_sphere_in_water_um2_per_um3": {"400 to 700 nm": 15, "700 to 1350 nm": 6.3}, "mean_interband_ε2_from_800_to_2500_nm": 22}, "structure": {"cell": {"a": 8.404, "c": 6.45}, "sites": [["Ho", "4d", "1/3", "2/3", 0], ["Ho", "6g", 0.2201, 0, 0.25], ["Ge", "6g", 0.5895, 0, 0.25], ["C", "2b", 0, 0, 0]], "relaxed_in": "r²SCAN", "starting_structure": "a calculated one from the Materials Project"}, "ground_state": {"method": "r²SCAN", "program": "our DFT code", "energy_above_hull_meV_per_atom": 14, "magnetic_order_without_4f_moments": "none"}, "notes_on_the_results": {"notes": ["The free electrons' plasma energy is 1.97 eV (1.2 across c and 3.0 along c). The plasmon is given for light polarised along c, where the crystal conducts best. That polarisation's ε₁ first rises through zero at 0.75 eV, but with an ε₂ of 16 that is too damped to count as a plasmon. The lowest zero that is sharp, or has little loss, is the plasmon at 15.56 eV.", "Up to 8 eV, the mean ε₂ of the transitions between bands has local peaks of 28 at 1.2 eV, 18 at 2.4 eV and 9.9 at 5.3 eV. For light polarised along c, the ε₂ of the transitions between bands is already over 1 at 0.3 eV, the lowest energy that is looked at, so no onset is given. A clear window, in which it stays under 1 just above the plasmon, is looked for only where the plasmon lies under 5 eV.", "At 633 nm, depending on the polarisation, it reflects 39% across c and 44% along c, a contrast of 5 points.", "The absorption of a small sphere of it in water has no strong, clear peak between 0.5 and 5 eV, but rises to 43 μm² per μm³ by 5 eV. The sphere's plasmon needs ε₁ near −3.5 and a small ε₂.", "From 2.46 eV to 3.09 eV, ε₁ is negative for one polarisation and positive for another, and that is the widest of several such stretches. But to count as hyperbolic it has to be larger in size than ε₂ in both, and no such range is 0.05 eV wide. Within that stretch it comes nearest at 2.68 eV, where ε is 3.3 + 12i across c and −3.4 + 12i along c."]}, "run_times": {"this_property": ["Our DFT code, r²SCAN single point with independent-particle optics (18 atoms, 175 k-points, 161 empty bands): 36 min on 4 vCPUs (AMD EPYC)."]}}